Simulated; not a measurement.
{"formula": "C26H10F2N4Se2", "space_group": "P-1", "property": "spin–orbit splittings at the band edges", "method": {"name": "r²SCAN with spin–orbit coupling", "program": "dft", "known_error": "In our tests on 11 semiconductors with no atom heavier than tellurium, r²SCAN's split-off energies were typically 5% under the measured ones (in Carrier and Wei, arXiv:cond-mat/0403409), while its gaps are usually too narrow, and its spin splittings have had only one test against measurement (Sakano et al., arXiv:1205.3005)."}, "notes": ["The bands, and so the gap, were made self-consistent with spin–orbit coupling, with no atom moved.", "The crystal has an inversion, which with time reversal keeps every level twofold, so no band's spins are split.", "Coordinates of k are in the reciprocal axes of the conventional cell."], "caution": "The crystal's structure or ground state is in some doubt; see the notes after the results.", "structure": {"cell": {"a": 6.942, "b": 7.843, "c": 9.097, "alpha": 80.69, "beta": 89.21, "gamma": 87.6}, "sites": [["C", "2i", 0.0055, 0.4489, 0.3576], ["C", "2i", 0.0477, 0.6619, 0.5203], ["C", "2i", 0.0574, 0.6196, 0.3726], ["C", "2i", 0.1159, 0.737, 0.25], ["C", "2i", 0.1312, 0.6901, 0.1062], ["C", "2i", 0.1661, 0.9092, 0.2549], ["C", "2i", 0.2982, 0.0326, 0.7414], ["C", "2i", 0.3061, 0.0993, 0.8749], ["C", "2i", 0.3496, 0.1312, 0.608], ["C", "2i", 0.364, 0.2659, 0.8778], ["C", "2i", 0.4127, 0.2991, 0.6076], ["C", "2i", 0.4173, 0.3654, 0.744], ["C", "2i", 0.4736, 0.4207, 0.4846], ["H", "2i", 0.0065, 0.4076, 0.2494], ["H", "2i", 0.2486, 0.9033, 0.7442], ["H", "2i", 0.2651, 0.0203, 0.9783], ["H", "2i", 0.3405, 0.0816, 0.5037], ["H", "2i", 0.3647, 0.3166, 0.9817], ["N", "2i", 0.1479, 0.6564, 0.9871], ["N", "2i", 0.2089, 0.0516, 0.248], ["Se", "2i", 0.5, 0.4053, 0.281], ["F", "2i", 0.0966, 0.8207, 0.5357]], "relaxed_in": "r²SCAN+rVV10", "starting_structure": "a measured one from the Crystallography Open Database"}, "values": {"r²SCAN_gap_without_the_coupling_eV": 0.41, "r²SCAN_gap_with_the_coupling_eV": 0.41, "valence_top_at": "zone-boundary point k = (0.5, 0, 0)", "conduction_bottom_at": "zone-boundary point k = (0, 0.5, 0.5)", "valence_spin_splitting_meV": 0, "valence_spin_splitting_coefficient_α_eV_Å": 0, "conduction_spin_splitting_meV": 0, "conduction_spin_splitting_coefficient_α_eV_Å": 0}, "ground_state": {"method": "r²SCAN+rVV10", "program": "dft", "energy_above_hull_meV_per_atom": 394, "magnetic_order": "none"}, "notes_on_the_results": {"notes": ["Without the coupling, neither edge is a threefold level that lies clear of the other bands, so no split-off energy is given.", "The remaining notes are on the crystal's structure and ground state.", "Its volume ends 7% smaller than in the measured structure from which it began. The calculation leaves out thermal and zero-point expansion.", "In r²SCAN+rVV10, a gap as narrow as this crystal's is often half the real one, or less."]}, "run_times": {"this_property": ["r²SCAN single point, 2 runs (44 atoms): 11 s (24 k-points) and 28 s (90 k-points) on 16 vCPUs (Intel Xeon).", "r²SCAN single point with band energies, 3 runs (44 atoms, 48 k-points): from 11 s (bands at 37 k-points) to 28 s (bands at 156 k-points) on 16 vCPUs, summing to 57 s.", "r²SCAN+SOC single point with band energies (44 atoms, 36 k-points, with a search for the band edges over many further k-points): 38 s on 16 vCPUs (Intel Xeon).", "Together these used 36 vCPU-minutes."]}}